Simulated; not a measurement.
{"molecule": "Co(MeCp)(CO)", "what": "The cross section and rate for the ionisation of carbonyl(methylcyclopentadienyl)cobalt by electrons, with its polarisability, in the gas", "formula": "C7H7CoO", "ligands": {"MeCp": "methylcyclopentadienyl", "CO": "carbonyl"}, "about": "Each species is calculated as one molecule in vacuum, in its lowest form found. Molecules are chosen to fill series, and some have never been made.", "series": ["The ions of M(MeCp)(CO), in the gas", "The ions of Co(CO)X, in the gas", "The ions of Co(MeCp)L (L neutral), in the gas", "The ions of Co(MeCp)(CO)ₙ, in the gas"], "method": {"structure": "The lowest form found of the neutral, a triplet, from starts that the learned potential OrbMol-v2 proposed. It was relaxed in ωB97X-D3(BJ), in PySCF.", "cross_section": "The binary-encounter-Bethe (BEB) model of Kim and Rudd (Phys. Rev. A 50, 3954), a formula with no fitted constant, on the binding and kinetic energies of Hartree–Fock orbitals from PySCF 2.15.1. Those are in def2-TZVP. The level with the largest share (30%) of the orbital that ωB97X-D3(BJ)'s ion lacks is moved to ωB97M-V's vertical ionisation energy, as is any that lies above that, and the others keep Hartree–Fock's energies, which are often too deep. The rates depend strongly on those levels, so they're rougher than the peak. It's the total over all the ions that a collision gives, but leaves out excitation followed by autoionisation. Orbitals of like energies are listed together. Atoms beyond Ne have that basis uncontracted, and SBKJC core potentials, after Huo and Kim (Chem. Phys. Lett. 319, 576). Ionisation from those cores is left out.", "on_G₀W₀'s_levels": "The same sum, on ωB97X-D3(BJ)'s orbitals in that basis, with their binding energies from PySCF's G₀W₀ (density-fitted, by analytic continuation), and with no level moved. Each estimates a band of the photoelectron spectrum, without spin–orbit coupling, though beyond about 20 eV a real band often breaks up into satellites. Levels that DFT puts deeper than 40 eV only keep DFT's energies, and are marked so. A level's make-up is Löwdin's, in the free atoms' orbitals. Each spin has levels of its own, which only roughly stand for the ion's multiplets.", "dipole_and_polarisability": "ωB97M-V without its VV10 term, in PySCF, with all electrons in x2c-TZVPPall and diffuse functions. The polarisability is the electronic part alone, from the dipole in small static fields."}, "checks_against_measurements": ["On 1 measured peak cross section of a transition metal's compound, BEB on Hartree–Fock's levels is off by 0.30 Å² (2.0%), but that is too few to judge. BEB on G₀W₀'s levels is off by 9.7%.", "The rates, and the cross sections away from the peak, aren't checked.", "On 23 measured first photoelectron bands of transition metals' compounds (mostly closed shells), G₀W₀ is off by a mean of 0.25 eV (2.6%) and at most 0.7 eV, which passes the limit of 5% that was set beforehand. Their deeper levels aren't checked.", "On 16 measured polarisabilities (of hydrides, halides, three metallocenes and OsO4), ωB97M-V is off by a mean of 0.31 Å³ (3.6%), which passes the limit of 6% that was set beforehand, as do its trends. It had no case like this one, so this counts as unchecked."], "doubts": ["Some of these results are doubtful; see the notes after them."], "vertical_ionisation_energy_eV": {"ωB97M-V": 7.34, "PBE0-D3(BJ)": 7.3, "r²SCAN-D4": 7.42, "B2GP-PLYP-D3(BJ)": 7.81}, "Hartree–Fock_orbitals_[binding_eV,kinetic_eV,electrons]": [[7.0, 51.7, 1, "moved to the ionisation energy"], [8.5, 37.7, 1], [8.9, 36.5, 1], [9.3, 33.7, 1], [9.6, 32.2, 1], [13.6, 58.9, 2], [13.8, 36.8, 1], [13.9, 129.9, 1], [14.2, 90.4, 1, "moved to the ionisation energy"], [14.3, 40.8, 1], [14.3, 53.7, 1], [14.4, 82.5, 1], [14.6, 44.2, 1], [14.6, 94.1, 1], [14.9, 61.1, 1], [15.1, 38.8, 3], [15.3, 34.6, 1], [15.7, 74.5, 1], [15.9, 30.7, 2], [15.9, 39.0, 1], [16.2, 43.6, 1], [17.3, 56.2, 2], [17.4, 155.6, 1], [17.8, 192.5, 1], [18.7, 150.9, 1], [18.9, 36.3, 1], [19.2, 127.2, 2], [19.2, 185.1, 1], [20.0, 34.3, 1], [20.2, 59.8, 1], [20.5, 91.1, 1], [20.6, 37.0, 1], [20.8, 76.7, 1], [21.0, 63.0, 1], [24.8, 40.3, 2], [26.6, 42.3, 2], [27.9, 38.8, 2], [32.5, 38.1, 2], [38.9, 77.2, 2], [77.2, 113.7, 3], [86.8, 116.3, 3], [121.2, 60.0, 1], [129.2, 60.9, 1], [306.1, 435.9, 14], [559.9, 794.4, 2]], "BEB_cross_section_Å²": {"8 eV": 0.104, "10 eV": 0.747, "12 eV": 1.69, "15 eV": 3.05, "20 eV": 6.35, "30 eV": 11.8, "50 eV": 16.8, "70 eV": 18.2, "100 eV": 18.2, "200 eV": 15.2, "500 eV": 9.38, "1000 eV": 5.82}, "its_peak": {"eV": 83, "Å²": 18.4}, "BEB_rate_coefficient_for_Maxwellian_electrons_m³_per_s": {"kT = 2 eV": {"with_the_methods'_highest_and_lowest_ionisation_energies": [7.7e-16, 9e-16]}, "kT = 3 eV": {"with_the_methods'_highest_and_lowest_ionisation_energies": [4.7e-15]}, "kT = 5 eV": {"with_the_methods'_highest_and_lowest_ionisation_energies": [2.5e-14, 2.7e-14]}, "kT = 10 eV": {"with_the_methods'_highest_and_lowest_ionisation_energies": [1.3e-13]}}, "on_G₀W₀'s_levels": {"G₀W₀_levels_[binding_eV,kinetic_eV,electrons,make-up]": [[7.5, 65.8, 1, "71% C 2p"], [7.5, 107.0, 1, "46% C 2p, 44% Co 3d"], [7.8, 66.5, 1, "79% C 2p"], [8.1, 95.5, 1, "57% C 2p, 38% Co 3d"], [8.2, 158.6, 1, "75% Co 3d"], [8.5, 151.3, 1, "71% Co 3d, 24% C 2p"], [8.8, 106.7, 1, "49% C 2p, 47% Co 3d"], [9.1, 185.4, 1, "85% Co 3d"], [9.5, 186.2, 2, "86% Co 3d"], [10.1, 144.3, 1, "60% Co 3d, 29% C 2p"], [10.5, 164.8, 1, "72% Co 3d, 23% C 2p"], [12.4, 38.3, 2, "71% C 2p, 25% H 1s"], [12.7, 41.1, 2, "85% C 2p"], [12.8, 31.7, 2, "77% C 2p"], [13.4, 41.3, 1, "70% C 2p, 21% H 1s"], [13.5, 36.7, 2, "72% C 2p, 24% H 1s"], [13.6, 49.4, 1, "62% C 2p, 24% H 1s"], [14.4, 37.9, 1, "67% C 2p"], [14.5, 30.0, 3, "62% C 2p, 28% H 1s"], [15.6, 53.9, 5, "56% O 2p, 32% C 2p"], [15.6, 62.1, 1, "32% C 2p, 29% O 2p"], [16.7, 35.0, 2, "60% C 2p, 21% H 1s"], [17.5, 33.3, 2, "52% C 2p, 25% H 1s"], [17.9, 36.3, 2, "51% C 2p, 24% C 2s"], [18.9, 68.7, 2, "47% O 2p, 24% C 2s"], [21.3, 40.5, 2, "46% C 2s, 30% C 2p"], [22.3, 42.2, 2, "55% C 2s, 30% C 2p"], [23.8, 38.8, 2, "57% C 2s, 23% C 2p"], [26.8, 38.7, 2, "64% C 2s, 24% C 2p"], [34.6, 78.7, 2, "58% O 2s"], [66.7, 113.6, 3, "100% Co 3p", "DFT's"], [69.5, 114.7, 3, "99% Co 3p", "DFT's"], [104.9, 59.8, 1, "97% Co 3s", "DFT's"], [107.5, 60.2, 1, "97% Co 3s", "DFT's"], [280.1, 435.4, 14, "99% C 1s", "DFT's"], [525.1, 793.7, 2, "100% O 1s", "DFT's"]], "BEB_cross_section_Å²": {"8 eV": 0.0784, "10 eV": 0.769, "12 eV": 1.64, "15 eV": 3.5, "20 eV": 7.69, "30 eV": 14.2, "50 eV": 20.0, "70 eV": 21.6, "100 eV": 21.6, "200 eV": 18.1, "500 eV": 11.2, "1000 eV": 6.97}, "its_peak": {"eV": 84, "Å²": 21.8}, "BEB_rate_coefficient_for_Maxwellian_electrons_m³_per_s": {"kT = 2 eV": 9.3e-16, "kT = 3 eV": 5.6e-15, "kT = 5 eV": 3.1e-14, "kT = 10 eV": 1.5e-13}, "agreement": "Its first level, at 7.46 eV, is 2% above ωB97M-V's vertical ionisation energy. Its peak is 18% above that on Hartree–Fock's levels, and its rate at kT = 3 eV is 11% above theirs."}, "in_ωB97M-V": {"dipole_moment_D": 0.67, "mean_polarisability_Å³": 16.2}, "atoms_in_ωB97X-D3(BJ)_Å": "Co 0.000 0.000 0.000; C -2.163 -0.294 -0.330; C -1.479 -0.520 -1.567; C -1.724 0.207 -2.860; C -0.554 -1.580 -1.357; C -0.659 -2.012 0.006; C -1.665 -1.214 0.632; H -2.936 0.456 -0.161; H -0.840 0.162 -3.514; H -1.964 1.267 -2.684; H -2.570 -0.239 -3.408; H 0.111 -1.997 -2.115; H -0.115 -2.838 0.465; H -1.992 -1.294 1.670; C 0.415 1.720 -0.327; O 0.549 2.813 -0.634", "notes_on_the_results": {"doubts": ["Hartree–Fock's electronic state is only partly like DFT's, so the sum on its levels is rougher than usual.", "In the reference determinant of B2GP-PLYP-D3(BJ), Co(MeCp)(CO) is a mixture of spins (⟨S²⟩ is 2.17, against 2.00 for a pure triplet), which makes B2GP-PLYP-D3(BJ) less sure."]}, "run_times": ["ωB97X-D3(BJ) relaxations of a neutral species, with its vibrations, and its single points in four functionals and with spin–orbit coupling, and its ions at that structure, its Hartree–Fock orbitals and its dipole in small fields, in PySCF (16 atoms): 2,701 s on 8 vCPUs (Intel Xeon).", "ωB97X-D3(BJ) single points of a neutral and its cation, with the neutral's Hartree–Fock orbitals and G0W0 levels, in PySCF (16 atoms): 425 s on 8 vCPUs (AMD EPYC)."]}